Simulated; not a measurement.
{"formula": "ZrNbB2", "space_group": "Amm2", "property": "orbital make-up of the electronic states", "method": {"name": "r²SCAN, with Löwdin's projections of the states", "program": "our DFT code", "known_error": "In our tests on 61 crystals, our DFT code and VASP agreed within 0.05 eV on a centre and 1 point on a share nine times in ten, but another choice of orbitals often changes a share by 10 to 60% of itself, and typically moves a centre by 0.1 eV, or by 0.3 for an early metal's d and 0.7 for a metal's p."}, "notes": ["Our DFT code projects the states on free atoms' orbitals, made orthogonal by Löwdin's method, and our own script averages over energy, so counts and shares are approximate.", "A shell's centre is the mean energy of the middle 80% of its filled states, over all its element's atoms, and its marks are the means around their 10% and 90% points. Its count includes its share of the bonds, so a formally empty shell has one too.", "Energies are from the Fermi level, and states are counted down to −17 eV. A shell may have gaps between its marks, so its centre is a mean and needn't be a level. Weight in a distant band can pull a mark far out, and the centre too.", "Densities of states are of both spins, and are converged to about 5%, except beside narrow peaks and in dips. Those at the Fermi level are averaged over about 0.1 eV, so beside a steep edge they take in its tail.", "The rest of the states lies in shells that aren't named, such as most elements' outer s, or in no orbital, as between the atoms. Most metals' empty p shells aren't projected on, so their neighbours' counts and shares take in part of that weight."], "values": {"filled_shells": {"Zr 4d": {"electrons_per_atom": 2.9, "centre_eV": -2.21, "lower_mark_eV": -6.3, "upper_mark_eV": -0.4}, "Nb 4d": {"electrons_per_atom": 4.1, "centre_eV": -2.22, "lower_mark_eV": -6.1, "upper_mark_eV": -0.5}, "B 2p": {"electrons_per_atom": 2.5, "centre_eV": -3.45, "lower_mark_eV": -7.4, "upper_mark_eV": -1.3}}, "states_at_the_fermi_level_per_eV_per_atom": 0.35, "mean_states_per_eV_per_atom_in_ranges_from_the_fermi_level": {"−1.5 to 0 eV": 0.58, "−0.3 to 0 eV": 0.4, "0 to 0.3 eV": 0.29, "0 to 1.5 eV": 0.25}, "shares_at_the_fermi_level_percent": {"Nb 4d": 46, "Zr 4d": 38, "B 2p": 11, "the rest": 4}, "states_at_the_fermi_level_per_eV_per_atom_of_its_element": {"Zr 4d": 0.53, "Nb 4d": 0.64, "B 2p": 0.075}}, "structure": {"cell": {"a": 3.186, "b": 3.412, "c": 9.167}, "sites": [["Zr", "2a", 0, 0, 0], ["Nb", "2b", 0.5, 0, 0.2868], ["B", "2a", 0, 0, 0.7066], ["B", "2b", 0.5, 0, 0.6009]], "relaxed_in": "r²SCAN", "starting_structure": "a calculated one from the Materials Project"}, "ground_state": {"method": "r²SCAN", "program": "our DFT code", "energy_above_hull_meV_per_atom": 46, "magnetic_order": "none"}, "notes_on_the_results": {"notes": ["Within 1.5 eV of the Fermi level the density of states, per eV and atom and averaged over about 0.1 eV, is highest (0.84) at −0.65 eV. It stays above half of that from −1.13 to −0.23 eV. Within 1.5 eV of the Fermi level it is lowest (0.16) at +0.85 eV."]}, "run_times": {"this_property": ["Our DFT code, r²SCAN single point with density of states (4 atoms, 11×11×11 k-mesh, 21×21×21 k-mesh for the density of states): 20 s on 16 vCPUs (AMD EPYC)."]}}